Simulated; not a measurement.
{"formula": "La2Cu3InAl4", "space_group": "P-4m2", "property": "Bader charges", "method": {"name": "r²SCAN, with Bader's analysis of the density", "program": "our DFT code", "known_error": "In our tests on over 100 crystals, our DFT code's and VASP's mean charges of an element differed by 0.01 e in the median, and by about 0.3 e at most, in perchlorates, where our DFT code's match a calculation with all the electrons."}, "notes": ["Sites are numbered by element in the order of the structure's list, and are given only where an element's atoms differ by 0.05 e or more.", "A Bader charge is not an oxidation state: in a salt it's usually smaller, and in an alloy it also counts how the atoms share the space.", "Our own script averages the atoms' charges, and gives any maximum of the density on a bond between two like atoms of a non-metal or metalloid to those atoms.", "Electrons between the atoms, as in an electride, count as an atom's unless the density has a maximum there."], "values": {"mean_charges_e": {"La": 1.42, "Cu": -1.66, "In": -1.03, "Al": 0.79}, "charges_of_unlike_sites_e": {"Cu1": -0.82, "Cu2": -2.08, "Al1": 0.96, "Al2": 0.96, "Al3": 0.62}, "mean_basin_volumes_Å3": {"La": 22.8, "Cu": 23.4, "In": 27.1, "Al": 13.8}}, "structure": {"cell": {"a": 4.318, "c": 10.612}, "sites": [["La", "2g", 0, 0.5, 0.2598], ["Cu", "1a", 0, 0, 0], ["Cu", "2g", 0, 0.5, 0.6206], ["In", "1b", 0.5, 0.5, 0], ["Al", "1c", 0.5, 0.5, 0.5], ["Al", "1d", 0, 0, 0.5], ["Al", "2g", 0, 0.5, 0.8494]], "relaxed_in": "r²SCAN", "starting_structure": "a calculated one from the Alexandria database"}, "ground_state": {"method": "r²SCAN", "program": "our DFT code", "energy_above_hull_meV_per_atom": 65, "magnetic_order": "none"}, "run_times": {"this_property": ["Our DFT code, r²SCAN single point with Bader charges (10 atoms, 432 k-points): 37 s on 4 vCPUs (AMD EPYC)."]}}